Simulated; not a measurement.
{"fragment": "COOH", "formula": "CHO2", "face": "NiSi(111)", "about": "Part of a network of reactions for the thermal atomic layer deposition of NiSi on itself. The slab was cut from the crystal at rev-vdW-DF2's lattice (a = 5.156, b = 3.364, c = 5.600 Å), and is 8.2 Å thick, with its lowest 57% of atoms held and Ni and Si outermost. In rev-vdW-DF2 it had the lowest surface energy, by only 1 to 3%, of 39 endings of 9 low-index faces that aren't polar, each in its smallest cell, at chemical potentials midway between those of the film's equilibria with its two neighbouring solids. In rev-vdW-DF2's tests of this slab with Cl, CO and an adatom, a finer k-mesh than the energies' moved an energy of adsorption by up to 0.01 eV (0.8%), a wider cell (where the site was the same) by 0.009 eV (0.7%), and more held layers by 0.03 eV (2.3%), where the percentages are of those energies' mean size.", "method": "Plane-wave PAW DFT. rev-vdW-DF2 made the structures and vibrations, from starts that learned potentials proposed, and r²SCAN+rVV10, optB88-vdW and RPBE are single points on those structures. optB88-vdW is close kin to rev-vdW-DF2, so their agreement shows little, and RPBE has no dispersion, so it binds large fragments too weakly. A star marks what is adsorbed. Each fragment is alone in its cell on a clean face, where a film that grows is crowded and rough. Energies are electronic, with no zero-point energy unless they say so. The slab is Ni42Si48, with its lowest 51 atoms held, in a cell of 1.16 nm² by 25 Å, with a dipole correction. Its k-mesh is 2×2 shifted for structures and 3×3 shifted for energies, which are extrapolated from a Gaussian smearing of 0.2 eV. Each energy had a search for lower electronic states. rev-vdW-DF2's also tested for a magnet, and the other methods have spin only where it found one. Free molecules and solids were relaxed in rev-vdW-DF2 too, in cells and meshes of their own, and each method has one cutoff for them and the slab. Atoms count as bonded within 1.22 times the sum of their covalent radii plus 0.1 Å, and hollows of different stacking aren't told apart. Wavenumbers are with the slab held still, so by the reduced mass the stretch of a bond to one of its atoms is too low, by up to about half where that atom is much the lighter.", "search": "The learned potential PET-MAD relaxed 112 starts, which were made by docking it at random sites. It then tried 64 changes to the lowest. Another learned potential relaxed 144 more starts. DFT relaxed 5 of the proposed structures.", "known_errors": ["Against 9 binding energies of H, O and small molecules on Ru, Rh and Ir, derived from measurements, the mean absolute error was 0.33 eV (29% of the mean size) in rev-vdW-DF2, 0.49 (43%) in r²SCAN+rVV10, 0.33 (29%) in optB88-vdW and 0.29 (25%) in RPBE. In rev-vdW-DF2, all of them were too strong. RPBE's error is mostly that of NH₃ and two alkanes, which it binds too weakly or not at all. In rev-vdW-DF2, 7 differences between them of over 0.2 eV (0.61 on average) were 25% off, and 100% had the right sign. So rev-vdW-DF2 missed our pass mark (0.2 eV and 25%, with differences under 50% off and 85% right in sign). Trends between faces are barely tested. No measured case had a halogen, a precursor or a large ligand, or was on Mo or a compound.", "A random 75 early fragments were searched again, about three times as hard and from another seed. In rev-vdW-DF2 that found a state over 0.1 eV lower (3% of a mean formation energy) in 6 of them, by at most 0.8 eV. The larger ones among them had had about 50 to 65 starts on PET-MAD, where later ones have 112."], "first_starts_that_became_something_else_on_PET-MAD": {"CO* + OH*": 14}, "formation_energy_eV": {"reaction": "2 H2O(g) + CH4(g) → COOH* + 3.5 H2(g)", "rev-vdW-DF2": 1.04, "r²SCAN+rVV10": 1.1, "optB88-vdW": 0.96, "RPBE": 1.82, "range": "0.86 eV, 70% of their mean size (0.14 eV without RPBE)", "signs": "agree"}, "in_rev-vdW-DF2": {"bonded": "O to 1 Si; C to 1 Si", "bonds_to_the_slab_Å": {"O1–Si(s)": [1.8], "C2–Si(s)": [1.93]}, "own_bonds_Å": {"O1–C2": 1.29, "C2–O3": 1.32, "O3–H4": 0.98}, "bader_charge_e": -0.99, "bader_charges_e": {"O1": -1.3, "C2": 0.8, "O3": -1.07, "H4": 0.58}, "work_function_eV": {"clean": 4.92, "with_it": 4.72}, "largest_move_of_a_slab_atom_Å": 0.15, "poses_and_their_eV_above_it_on_the_structures_mesh": [["O to 1 Si; C to 1 Si", 0.0], ["O to 1 Si; C to 1 Si", 0.1], ["O to 1 Si; C to 1 Ni and 1 Si", 0.14], ["O to 1 Si; C to 2 Si", 0.3], ["O to 1 Si; C to 1 Ni", 0.35]], "structure_Å": "O1 0.00 0.00 1.49; C2 -1.25 -0.32 1.43; O3 -1.86 -0.27 2.61; H4 -2.81 -0.45 2.47; Si(s) 0.92 -0.04 -0.05; Si(s) -2.15 -0.88 -0.19"}, "run_times": ["a search for a fragment's poses with the learned potential PET-MAD (94 atoms): 679 s on 16 vCPUs (AMD EPYC).", "relaxations with a learned potential, and not DFT (94 atoms): 33 s on one shared H100.", "rev-vdW-DF2 relaxation of a slab, 6 runs (90 to 94 atoms): 40 to 105 s each on 16 vCPUs (AMD EPYC).", "rev-vdW-DF2 single point on a slab, with a search for lower electronic states, 3 runs (90 to 94 atoms): 27 to 351 s each on 16 vCPUs (AMD EPYC).", "r²SCAN+rVV10 single point on a slab, with a search for lower electronic states, 2 runs (90 to 94 atoms): 126 to 185 s each on 16 vCPUs (AMD EPYC).", "optB88-vdW single point on a slab, with a search for lower electronic states, 2 runs (90 to 94 atoms): 44 to 76 s each on 16 vCPUs (AMD EPYC).", "RPBE single point on a slab, with a search for lower electronic states, 2 runs (90 to 94 atoms): 29 to 44 s each on 16 vCPUs (AMD EPYC).", "rev-vdW-DF2 force constants of an adsorbate by finite differences in the DFT code (94 atoms): 459 s on 16 vCPUs (AMD EPYC)."]}